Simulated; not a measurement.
{"formula": "MgRu2B2", "space_group": "P4/mbm", "property": "Bader charges", "method": {"name": "r²SCAN, with Bader's analysis of the density", "program": "our DFT code", "known_error": "In our tests on over 100 crystals, our DFT code's and VASP's mean charges of an element differed by 0.01 e in the median, and by about 0.3 e at most, in perchlorates, where our DFT code's match a calculation with all the electrons."}, "notes": ["A Bader charge is not an oxidation state: in a salt it's usually smaller, and in an alloy it also counts how the atoms share the space.", "Our own script averages the atoms' charges, and gives any maximum of the density on a bond between two like atoms of a non-metal or metalloid to those atoms.", "Electrons between the atoms, as in an electride, count as an atom's unless the density has a maximum there."], "structure": {"cell": {"a": 6.073, "c": 2.869}, "sites": [["Mg", "2a", 0, 0, 0], ["Ru", "4h", 0.1607, 0.6607, 0.5], ["B", "4g", 0.382, 0.882, 0]], "relaxed_in": "r²SCAN", "starting_structure": "a calculated one from the Alexandria database"}, "values": {"mean_charges_e": {"Mg": 1.62, "Ru": -0.46, "B": -0.35}, "mean_basin_volumes_Å3": {"Mg": 4.6, "Ru": 15.9, "B": 8.3}}, "ground_state": {"method": "r²SCAN", "program": "our DFT code", "energy_above_hull_meV_per_atom": 94, "magnetic_order": "none"}, "run_times": {"this_property": ["Our DFT code, r²SCAN single point with Bader charges (10 atoms, 792 k-points): 31 s on 4 vCPUs (Intel Xeon)."]}}